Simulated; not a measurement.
{"formula": "Ag3VS4", "space_group": "P-43m", "property": "effective masses", "method": {"name": "r²SCAN+rVV10 without spin–orbit coupling or phonons, as the bare bands' conductivity masses, averaged over each edge's carriers at 300 K", "program": "The DFT code and BoltzTraP2 26.3.1"}, "notes": ["The distance to the next band is the least at one k-point, among the states within 0.1 eV of the edge.", "Spin–orbit coupling splits a degenerate valence top, and in our tests on nine cubic crystals made the holes' density-of-states mass 1.8 times lighter.", "The remaining notes are on the crystal's structure and ground state.", "r²SCAN+rVV10 puts Cu's and Ag's filled d levels too high, so such a compound's gap is typically 0.6 to 1.1 eV too narrow, and can close."], "caution": "Some of these results are doubtful; see the notes after them.", "structure": {"cell": {"a": 5.922}, "sites": [["Ag", "3c", 0, 0.5, 0.5], ["V", "1b", 0.5, 0.5, 0.5], ["S", "4e", 0.2817, 0.2817, 0.2817]], "relaxed_in": "r²SCAN+rVV10", "starting_structure": "a calculated one, made by putting other elements into a structure from the Materials Project or the Crystallography Open Database and relaxing it with the learned potential PET-OMat"}, "values": {"electron_mass_mₑ": 6.0, "electron_density_of_states_mass_mₑ": 13, "effective_density_of_conduction_states_at_300_K_per_cm3": 1.2e+21, "conduction_bottom_at": "Γ", "distance_to_the_next_conduction_band_eV": 0.0, "hole_mass_mₑ": 0.77, "hole_density_of_states_mass_mₑ": 2.0, "effective_density_of_valence_states_at_300_K_per_cm3": 7.2e+19, "valence_top_at": "R", "distance_to_the_next_valence_band_eV": 0.0}, "ground_state": {"method": "r²SCAN+rVV10", "program": "dft", "energy_above_hull_meV_per_atom": 58, "magnetic_order": "none"}, "notes_on_the_results": {"notes": ["Two bands meet at the conduction bottom, to within 5 meV.", "Three bands meet at the valence top, to within 5 meV.", "HSE06 puts the conduction bottom at X, so the electrons' masses may differ from these.", "The gap of these bands, 0.89 eV, is well under HSE06's with spin–orbit coupling, 1.71, so their edges may be other states than the real ones, or have other shapes.", "The remaining notes are on the crystal's structure and ground state.", "The crystal lies 58 meV per atom above another structure of this formula, one from our own calculations in space group Pmn2_1."], "on_the_method": {"known_error": "We have no test on bands as narrow as its electrons', whose masses depend strongly on the functional, and whose real carriers often hop as small polarons."}}, "run_times": {"this_property": ["r²SCAN+rVV10 single point with band energies, 2 runs (8 atoms, 108 k-points): 10 s (bands at 19 k-points) and 18 s (bands at 79 k-points) on 4 vCPUs (AMD EPYC).", "r²SCAN+rVV10 single point with band energies, 4 runs (8 atoms, 108 k-points): from 11 s (bands at 106 k-points) to 16 s (bands at 320 k-points) on 16 vCPUs (AMD EPYC), summing to 52 s.", "BoltzTraP2, band interpolation and Boltzmann transport (8 atoms, 5 bands, 406 irreducible k-points): 8 s on 4 vCPUs (AMD EPYC).", "Together these used 16 vCPU-minutes."]}}